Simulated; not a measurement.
{"material": "Bi(0001) on YTaO₄(−111) (M′-fergusonite structure)", "family": "metal films on oxides and halides", "design": {"metal": "Bi(0001)", "substrate": "YTaO4(-111)"}, "interface": "Bi(0001) on YTaO₄(−111) (M′-fergusonite structure)", "metal_structure": "α-arsenic", "model": "A clean film on a clean face, at 0 K. It is strained to a common cell with at least six of its atoms to a layer, and never to a smaller one or a multiple of that, even where the two lattices match, so it usually meets the face at many different sites. The work of adhesion is the work to part them, or twice the metal's surface energy if that is less. The contact angle follows from it by the Young–Dupré equation.", "method": "r²SCAN+rVV10 with PAW at 450 eV, in the DFT code. The learned potential PET-MAD searched for the face's reconstruction and the film's placing, and DFT relaxed the lowest that it found, with the ceramic's lower half held and the film's outer layers rigid. There is no dipole correction. Each material's crystal and surface energy, and an insulator's band edges, were calculated once beforehand, and aren't among this design's timed runs.", "check_against_measurements": {"summary": "The work of adhesion was compared with published wetting, mostly read at second hand (Harding 1970, Ogino 1973, Li 1992, Gladkikh 2015, and others). Nearly all is of liquid drops, whose works were divided by 0.78, the median ratio of the liquids' measured tensions to the calculated surface energies. On 46 pairs, changes were 0.73 J/m² off, against 0.84 for predicting none, but changes of substrate alone were no better than predicting none, and Fe, Co and Ni on silica came out about 1 J/m² too low. So the least change is supported only for a change of metal. A single contact angle, fitted to all pairs, does better, at 0.60. Pairs that reacted in the laboratory were left out, though some are allowed here, such as Ti on MgO. The angle was not scored, and the height and the barrier are unchecked. Three pairs that were found later, on Y₂O₃ and BaTiO₃, were missed by 0.4 to 0.6 J/m², and leave those figures nearly as they are. Only 16 of the listed crystals were compared, so the rest are unchecked, as are films of Sb, Bi and compounds.", "properties": {"work of adhesion": {"bar": "missed, with an error in a change of 0.73 J/m² where at most 0.45 was allowed, and 73% of signs right where 80% were needed", "least_change_taken_as_resolved": "0.8 J/m²"}}, "failed": {"a work of adhesion's change between two substrates": "an error in a change of 0.68 J/m², against a bar of 0.45 and 0.60 for predicting no change"}}, "warnings": ["To fit the cell, the film is strained by over 7% in one direction, far more than a thick film would hold. The work to part is that strained film's, while the metal's surface energy, which sets the contact angle and caps the work of adhesion, is the unstrained one.", "There is no Hubbard U, and no spin unless the metal is a magnet, so electrons that pass to the oxide's cations are poorly described.", "There is no spin–orbit coupling, which weakens the bonds of metallic bismuth, and lowers the conduction edge of a compound of lead or bismuth."], "work_of_adhesion_J_per_m2": 0.32, "work_to_part_J_per_m2": 0.32, "work_to_part_before_sides_relax_J_per_m2": 0.34, "work_to_part_by_PET_MAD_J_per_m2": 0.14, "given_back_as_sides_relax_J_per_m2": {"film": 0.01, "ceramic": 0.01}, "contact_angle_degrees": 88, "metal_surface_energy_J_per_m2": 0.31, "ceramic_surface_energy_mean_of_both_faces_J_per_m2": 1.17, "first_layer_above_highest_ceramic_atom_angstrom": 2.52, "first_layer_to_nearest_ceramic_atom": {"Bi–O": {"least_angstrom": 3.04, "mean_angstrom": 3.25, "film_atoms": 8, "film_atoms_near_the_least": 8, "near_means_within_angstrom": 0.35}, "Bi–Ta": {"least_angstrom": 4.16, "mean_angstrom": 4.49, "film_atoms": 8, "film_atoms_near_the_least": 4, "near_means_within_angstrom": 0.35}, "Bi–Y": {"least_angstrom": 3.68, "mean_angstrom": 4.07, "film_atoms": 8, "film_atoms_near_the_least": 4, "near_means_within_angstrom": 0.35}}, "in_the_top_angstrom_of_a_cell_of_the_bare_face": "4 O", "area_angstrom2": 138.6, "film_principal_strains": [0.0547, -0.0718], "angle_as_laid_between_film_shortest_in_plane_bond_and_face_shortest_repeat_degrees": 20.9, "k_mesh": [4, 2, 1], "electron_barrier_with_HSE06_edges_eV": 1.76, "ceramic_HSE06_gap_on_its_mesh_eV": 5.75, "barrier_range_over_the_middle_atoms_eV": 0.26, "barrier_definition": "The bulk's HSE06 conduction edge, lined up on the electrostatic potential at the slab's middle atoms, less the slab's r²SCAN+rVV10 Fermi level. The range is the span of those atoms' line-ups. That span is between single sites of a thin, relaxed slab, and isn't the mean's error. In 173 test designs the innermost atoms alone moved the mean by at most about 0.25 eV.", "bulk_HSE06_and_r2SCAN_edges_seconds_on_16_CPUs": 59, "crystals": ["YTaO₄ is indexed in P2/c, with a = 5.103 Å, b = 5.430 Å, c = 5.291 Å, β = 96.4°, as DFT relaxed it. It started from the Crystallography Open Database's entry 1535553, which PET-MAD relaxed first.", "Bi is indexed in R-3m, with a = 4.521 Å, c = 12.034 Å, as DFT relaxed it. It started from the Crystallography Open Database's entry 9009658, which PET-MAD relaxed first."], "structure_relaxed_by_PET_MAD": {"cell_angstrom": [[3.322, 6.67, 0.0], [-17.459, 6.67, 0.0], [0.0, 0.0, 32.377]], "elements": ["O", "O", "O", "O", "O", "O", "O", "O", "O", "O", "O", "O", "Ta", "Ta", "Ta", "Y", "Y", "Y", "Y", "Y", "Y", "Ta", "Ta", "Ta", "O", "O", "O", "O", "O", "O", "O", "O", "O", "O", "O", "O", "O", "O", "O", "O", "O", "O", "O", "O", "O", "O", "O", "O", "Ta", "Ta", "Ta", "Y", "Y", "Y", "Y", "Y", "Y", "Ta", "Ta", "Ta", "O", "O", "O", "O", "O", "O", "O", "O", "O", "O", "O", "O", "O", "O", "O", "O", "O", "O", "O", "O", "O", "O", "O", "O", "Ta", "Ta", "Ta", "Y", "Y", "Y", "Y", "Y", "Y", "Ta", "Ta", "Ta", "O", "O", "O", "O", "O", "O", "O", "O", "O", "O", "O", "O", "Bi", "Bi", "Bi", "Bi", "Bi", "Bi", "Bi", "Bi", "Bi", "Bi", "Bi", "Bi", "Bi", "Bi", "Bi", "Bi", "Bi", "Bi", "Bi", "Bi", "Bi", "Bi", "Bi", "Bi", "Bi", "Bi", "Bi", "Bi", "Bi", "Bi", "Bi", "Bi", "Bi", "Bi", "Bi", "Bi", "Bi", "Bi", "Bi", "Bi", "Bi", "Bi", "Bi", "Bi", "Bi", "Bi", "Bi", "Bi"], "positions_angstrom": [[-8.37, 6.025, 5.5], [-1.443, 6.025, 5.5], [-15.297, 6.025, 5.5], [-4.547, 6.428, 5.918], [2.38, 6.428, 5.918], [-11.474, 6.428, 5.918], [-6.051, 8.826, 5.817], [-2.446, 2.156, 5.817], [-12.978, 8.826, 5.817], [-6.572, 2.596, 6.27], [0.356, 2.596, 6.27], [-10.177, 9.265, 6.27], [-9.711, 5.379, 6.612], [-2.784, 5.379, 6.612], [-13.316, 12.049, 6.612], [-8.076, 8.42, 6.638], [-4.472, 1.751, 6.638], [-15.004, 8.42, 6.638], [-6.313, 4.918, 6.705], [0.614, 4.918, 6.705], [-9.918, 11.588, 6.705], [-4.692, 8.125, 6.784], [-1.087, 1.455, 6.784], [-11.62, 8.125, 6.784], [-7.807, 10.684, 6.606], [-4.202, 4.014, 6.606], [-14.734, 10.684, 6.606], [-8.4, 4.443, 7.593], [-1.473, 4.443, 7.593], [-12.005, 11.113, 7.593], [-9.751, 6.965, 7.666], [-2.823, 6.965, 7.666], [-16.678, 6.965, 7.666], [-6.441, 7.014, 7.735], [0.487, 7.014, 7.735], [-13.368, 7.014, 7.735], [-4.767, 8.555, 8.756], [-1.162, 1.886, 8.756], [-11.694, 8.555, 8.756], [-8.108, 8.762, 8.892], [-4.503, 2.093, 8.892], [-15.035, 8.762, 8.892], [-5.988, 4.472, 8.924], [0.94, 4.472, 8.924], [-9.593, 11.142, 8.924], [-10.203, 4.917, 9.601], [-3.275, 4.917, 9.601], [-13.808, 11.587, 9.601], [-6.45, 7.528, 9.661], [0.477, 7.528, 9.661], [-13.377, 7.528, 9.661], [-8.111, 4.022, 9.783], [-1.184, 4.022, 9.783], [-11.716, 10.692, 9.783], [-9.914, 7.224, 9.878], [-2.987, 7.224, 9.878], [-16.841, 7.224, 9.878], [-8.253, 10.393, 10.014], [-4.651, 3.726, 10.014], [-15.182, 10.394, 10.018], [-7.798, 6.324, 10.139], [-0.875, 6.33, 10.141], [-14.727, 6.329, 10.148], [-5.104, 6.792, 10.755], [1.82, 6.794, 10.758], [-12.031, 6.788, 10.751], [-6.601, 9.148, 10.776], [-2.995, 2.484, 10.775], [-13.531, 9.148, 10.78], [-6.334, 2.696, 10.928], [0.601, 2.691, 10.93], [-9.93, 9.361, 10.926], [-8.247, 10.896, 11.948], [-4.657, 4.241, 11.946], [-15.184, 10.904, 11.956], [-8.292, 4.26, 12.023], [-1.342, 4.271, 12.013], [-11.873, 10.922, 12.018], [-9.634, 6.83, 12.086], [-2.715, 6.82, 12.107], [-16.574, 6.803, 12.107], [-6.905, 7.238, 13.066], [0.02, 7.248, 13.082], [-13.824, 7.238, 13.084], [-6.424, 3.124, 12.894], [0.517, 3.129, 12.897], [-10.014, 9.786, 12.894], [-4.808, 6.338, 12.965], [2.119, 6.35, 12.968], [-11.717, 6.339, 12.95], [-6.635, 9.474, 13.032], [-3.025, 2.822, 13.018], [-13.554, 9.478, 13.042], [-8.318, 5.882, 13.034], [-1.385, 5.877, 13.039], [-15.231, 5.871, 13.034], [-4.523, 8.644, 13.431], [-0.924, 1.993, 13.425], [-11.443, 8.644, 13.437], [-8.654, 9.118, 13.903], [-5.046, 2.466, 13.887], [-15.589, 9.106, 13.892], [-6.564, 4.825, 13.759], [0.388, 4.835, 13.764], [-10.129, 11.498, 13.745], [-9.628, 5.297, 14.212], [-2.663, 5.227, 14.218], [-13.154, 11.888, 14.238], [-14.593, 13.371, 16.864], [-10.626, 15.84, 16.879], [-18.867, 14.952, 16.902], [-15.071, 17.456, 16.918], [-23.291, 16.643, 16.886], [-19.383, 19.2, 16.89], [-27.601, 18.306, 16.903], [-23.791, 20.844, 16.907], [-16.248, 15.233, 18.584], [-12.365, 17.74, 18.461], [-20.579, 16.907, 18.443], [-16.736, 19.393, 18.537], [-24.939, 18.576, 18.517], [-21.118, 21.065, 18.525], [-11.87, 13.588, 18.443], [-25.46, 22.754, 18.555], [-13.971, 15.454, 21.252], [-13.45, 11.285, 21.252], [-18.336, 17.121, 21.252], [-17.815, 12.953, 21.252], [-22.701, 18.789, 21.252], [-22.18, 14.62, 21.252], [-27.066, 20.456, 21.252], [-26.544, 16.288, 21.252], [-15.079, 13.231, 22.865], [-11.235, 15.732, 22.865], [-19.443, 14.898, 22.865], [-15.6, 17.399, 22.865], [-23.808, 16.566, 22.865], [-19.965, 19.067, 22.865], [-28.173, 18.233, 22.865], [-24.33, 20.734, 22.865], [-16.707, 15.176, 25.264], [-12.864, 17.677, 25.264], [-21.072, 16.843, 25.264], [-17.229, 19.344, 25.264], [-25.437, 18.511, 25.264], [-21.594, 21.012, 25.264], [-12.342, 13.509, 25.264], [-25.958, 22.679, 25.264], [-13.971, 15.454, 26.876], [-13.45, 11.285, 26.876], [-18.336, 17.121, 26.876], [-17.815, 12.953, 26.876], [-22.701, 18.789, 26.876], [-22.18, 14.62, 26.876], [-27.066, 20.456, 26.876], [-26.544, 16.288, 26.876]]}, "structure_relaxed_by_DFT": {"cell_angstrom": [[3.322, 6.67, 0.0], [-17.459, 6.67, 0.0], [0.0, 0.0, 32.377]], "elements": ["O", "O", "O", "O", "O", "O", "O", "O", "O", "O", "O", "O", "Ta", "Ta", "Ta", "Y", "Y", "Y", "Y", "Y", "Y", "Ta", "Ta", "Ta", "O", "O", "O", "O", "O", "O", "O", "O", "O", "O", "O", "O", "O", "O", "O", "O", "O", "O", "O", "O", "O", "O", "O", "O", "Ta", "Ta", "Ta", "Y", "Y", "Y", "Y", "Y", "Y", "Ta", "Ta", "Ta", "O", "O", "O", "O", "O", "O", "O", "O", "O", "O", "O", "O", "O", "O", "O", "O", "O", "O", "O", "O", "O", "O", "O", "O", "Ta", "Ta", "Ta", "Y", "Y", "Y", "Y", "Y", "Y", "Ta", "Ta", "Ta", "O", "O", "O", "O", "O", "O", "O", "O", "O", "O", "O", "O", "Bi", "Bi", "Bi", "Bi", "Bi", "Bi", "Bi", "Bi", "Bi", "Bi", "Bi", "Bi", "Bi", "Bi", "Bi", "Bi", "Bi", "Bi", "Bi", "Bi", "Bi", "Bi", "Bi", "Bi", "Bi", "Bi", "Bi", "Bi", "Bi", "Bi", "Bi", "Bi", "Bi", "Bi", "Bi", "Bi", "Bi", "Bi", "Bi", "Bi", "Bi", "Bi", "Bi", "Bi", "Bi", "Bi", "Bi", "Bi"], "positions_angstrom": [[-8.37, 6.025, 5.5], [-1.443, 6.025, 5.5], [-15.297, 6.025, 5.5], [-4.547, 6.428, 5.918], [2.38, 6.428, 5.918], [-11.474, 6.428, 5.918], [-6.051, 8.826, 5.817], [-2.446, 2.156, 5.817], [-12.978, 8.826, 5.817], [-6.572, 2.596, 6.27], [0.356, 2.596, 6.27], [-10.177, 9.265, 6.27], [-9.711, 5.379, 6.612], [-2.784, 5.379, 6.612], [-13.316, 12.049, 6.612], [-8.076, 8.42, 6.638], [-4.472, 1.751, 6.638], [-15.004, 8.42, 6.638], [-6.313, 4.918, 6.705], [0.614, 4.918, 6.705], [-9.918, 11.588, 6.705], [-4.692, 8.125, 6.784], [-1.087, 1.455, 6.784], [-11.62, 8.125, 6.784], [-7.807, 10.684, 6.606], [-4.202, 4.014, 6.606], [-14.734, 10.684, 6.606], [-8.4, 4.443, 7.593], [-1.473, 4.443, 7.593], [-12.005, 11.113, 7.593], [-9.751, 6.965, 7.666], [-2.823, 6.965, 7.666], [-16.678, 6.965, 7.666], [-6.441, 7.014, 7.735], [0.487, 7.014, 7.735], [-13.368, 7.014, 7.735], [-4.767, 8.555, 8.756], [-1.162, 1.886, 8.756], [-11.694, 8.555, 8.756], [-8.108, 8.762, 8.892], [-4.503, 2.093, 8.892], [-15.035, 8.762, 8.892], [-5.988, 4.472, 8.924], [0.94, 4.472, 8.924], [-9.593, 11.142, 8.924], [-10.203, 4.917, 9.601], [-3.275, 4.917, 9.601], [-13.808, 11.587, 9.601], [-6.45, 7.528, 9.661], [0.477, 7.528, 9.661], [-13.377, 7.528, 9.661], [-8.111, 4.022, 9.783], [-1.184, 4.022, 9.783], [-11.716, 10.692, 9.783], [-9.914, 7.224, 9.878], [-2.987, 7.224, 9.878], [-16.841, 7.224, 9.878], [-8.251, 10.387, 10.026], [-4.652, 3.722, 10.025], [-15.181, 10.389, 10.033], [-7.803, 6.323, 10.132], [-0.878, 6.328, 10.127], [-14.732, 6.328, 10.141], [-5.104, 6.787, 10.74], [1.819, 6.789, 10.743], [-12.032, 6.782, 10.738], [-6.603, 9.151, 10.774], [-2.998, 2.49, 10.773], [-13.538, 9.149, 10.779], [-6.337, 2.697, 10.906], [0.594, 2.691, 10.91], [-9.934, 9.358, 10.903], [-8.249, 10.894, 11.941], [-4.667, 4.248, 11.939], [-15.193, 10.91, 11.952], [-8.293, 4.273, 12.004], [-1.348, 4.29, 11.997], [-11.882, 10.927, 11.995], [-9.64, 6.827, 12.067], [-2.714, 6.82, 12.084], [-16.586, 6.791, 12.09], [-6.903, 7.236, 13.062], [0.017, 7.252, 13.064], [-13.825, 7.233, 13.072], [-6.428, 3.131, 12.871], [0.509, 3.136, 12.875], [-10.015, 9.779, 12.865], [-4.793, 6.337, 12.994], [2.119, 6.353, 12.994], [-11.712, 6.339, 12.967], [-6.628, 9.493, 13.064], [-3.023, 2.849, 13.032], [-13.552, 9.498, 13.076], [-8.32, 5.887, 13.025], [-1.391, 5.887, 13.037], [-15.234, 5.868, 13.019], [-4.524, 8.645, 13.391], [-0.937, 2.001, 13.383], [-11.452, 8.649, 13.404], [-8.667, 9.089, 13.865], [-5.056, 2.448, 13.846], [-15.612, 9.075, 13.847], [-6.584, 4.817, 13.748], [0.371, 4.834, 13.75], [-10.137, 11.488, 13.704], [-9.659, 5.273, 14.166], [-2.722, 5.214, 14.162], [-13.168, 11.848, 14.198], [-14.639, 13.348, 16.686], [-10.646, 15.786, 16.711], [-18.92, 14.862, 16.731], [-15.134, 17.434, 16.774], [-23.359, 16.596, 16.689], [-19.396, 19.167, 16.697], [-27.673, 18.297, 16.783], [-23.84, 20.817, 16.713], [-16.299, 15.183, 18.424], [-12.391, 17.703, 18.284], [-20.629, 16.866, 18.224], [-16.804, 19.349, 18.428], [-24.974, 18.55, 18.355], [-21.15, 21.014, 18.347], [-11.937, 13.582, 18.317], [-25.505, 22.699, 18.412], [-13.928, 15.433, 20.937], [-13.407, 11.265, 20.937], [-18.293, 17.1, 20.937], [-17.772, 12.932, 20.937], [-22.658, 18.768, 20.937], [-22.137, 14.599, 20.937], [-27.023, 20.435, 20.937], [-26.502, 16.267, 20.937], [-15.036, 13.21, 22.55], [-11.192, 15.711, 22.55], [-19.4, 14.877, 22.55], [-15.557, 17.378, 22.55], [-23.765, 16.545, 22.55], [-19.922, 19.046, 22.55], [-28.13, 18.212, 22.55], [-24.287, 20.713, 22.55], [-16.664, 15.155, 24.948], [-12.821, 17.656, 24.948], [-21.029, 16.823, 24.948], [-17.186, 19.324, 24.948], [-25.394, 18.49, 24.948], [-21.551, 20.991, 24.948], [-12.3, 13.488, 24.948], [-25.915, 22.659, 24.948], [-13.928, 15.433, 26.561], [-13.407, 11.265, 26.561], [-18.293, 17.1, 26.561], [-17.772, 12.932, 26.561], [-22.658, 18.768, 26.561], [-22.137, 14.599, 26.561], [-27.023, 20.435, 26.561], [-26.502, 16.267, 26.561]]}, "run_times": ["search of a film's placings with PET-MAD (156 atoms): 183 s on 16 vCPUs (AMD EPYC).", "r²SCAN+rVV10 relaxation of a slab, 5 runs (48 to 156 atoms): 80 to 654 s each on 16 vCPUs (AMD EPYC, Intel Xeon).", "r²SCAN+rVV10 levels of a slab (156 atoms): 202 s on 16 vCPUs (AMD EPYC)."]}